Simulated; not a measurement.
{"formula": "Sr3Zn2Sn4", "space_group": "C2/m", "property": "relaxed structure and formation energy", "method": {"name": "r²SCAN", "program": "dft", "known_error": "On alloys and other crystals with few anions or none in our tests, it missed measured formation enthalpies by 0.05 eV per atom and volumes by 1.5% on average. Its competing phases and elements may have used any of our builds. Put on one zero, their energies agreed within 0.13 meV per atom in nine of ten, but about one magnetic run in fifty ended in another state."}, "notes": ["A learned potential took the relaxation's first steps, and DFT finished it. No distortion of lower symmetry was looked for, except any that an order of spins or orbitals brings, so the crystal may be unstable against one.", "The values with spin–orbit coupling rest on a further run, with no atom moved. All the others leave it out.", "The hull is built from a list of measured and predicted phases of these elements, in the same method. Most of those were relaxed by a learned potential and then loosely by DFT, which in a few left the potential's cell as it was.", "The states at the Fermi level are averaged over about 0.1 eV.", "A label such as Sr1 counts that element's sites, in the structure's order.", "The formation energy is relative to fcc Sr (ferromagnetic in r²SCAN, unlike the real metal; the moments lower that metal by about 8 meV per Sr atom), hcp Zn and grey Sn.", "r²SCAN puts grey tin, the reference for Sn, about 0.1 eV per atom too far below white tin, the metal (against the real difference in Mehl et al., arXiv:2010.07168). So a metal's formation energy can be about 0.1 eV too high for each Sn atom, as our fit to measured intermetallics also finds, with a wide scatter. That changes its energy above the hull only where elemental Sn is a competing phase."], "structure": {"cell": {"a": 12.561, "b": 4.633, "c": 9.287, "beta": 99.04}, "sites": [["Sr", "2a", 0, 0, 0], ["Sr", "4i", 0.341, 0, 0.3297], ["Zn", "4i", 0.3749, 0, 0.7016], ["Sn", "4i", 0.0626, 0, 0.3821], ["Sn", "4i", 0.3001, 0, 0.9491]], "relaxed_in": "r²SCAN", "before_relaxation": {"source": "a calculated one from the Alexandria database", "space_group": "C2/m", "cell": {"a": 12.495, "b": 4.698, "c": 9.344, "beta": 99.67}, "sites": [["Sr", "2a", 0, 0, 0], ["Sr", "4i", 0.3438, 0, 0.3272], ["Zn", "4i", 0.3654, 0, 0.6917], ["Sn", "4i", 0.0621, 0, 0.3806], ["Sn", "4i", 0.3001, 0, 0.9485]]}}, "values": {"formation_energy_eV_per_atom": -0.597, "energy_above_hull_meV_per_atom": 17, "cohesive_energy_eV_per_atom": 2.97, "band_gap_eV": 0.0, "states_at_fermi_level_per_eV_per_atom": 0.24, "unenhanced_sommerfeld_coefficient_mJ_per_K2_per_mol_of_atoms": 0.55, "density_g_per_cm3": 5.4, "volume_Å3_per_atom": 29.65, "magnetic_order": "none", "formation_energy_with_spin_orbit_eV_per_atom": -0.598, "band_gap_with_spin_orbit_eV": 0.0, "states_at_fermi_level_with_spin_orbit_per_eV_per_atom": 0.24, "dimensions_of_bonding": 3, "is_polar": false, "nearest_neighbours_Å": {"Zn–Sn": 2.6, "Sr–Sn": 3.39, "Sr–Zn": 3.41}, "neighbours": {"Sr1": "8 Sn (4 at 3.39, 2 at 3.51 and 2 at 3.87 Å) and 4 Zn at 3.76 Å", "Sr2": "4 Zn (1 at 3.41, 2 at 3.54 and 1 at 3.63 Å) and 8 Sn at 3.49 to 3.71 Å", "Zn": "3 Sn (2 at 2.60 and 1 at 2.62 Å) and 6 Sr at 3.41 to 3.76 Å", "Sn1": "2 Zn at 2.60 Å (126° apart), 1 Sn at 2.89 Å and 6 Sr (1 at 3.51, 4 at 3.60 and 1 at 3.61 Å)", "Sn2": "1 Zn at 2.62 Å, 2 Sn at 2.87 Å and 6 Sr at 3.39 to 3.87 Å"}, "lowest_mixture_of_other_formulas": [{"formula": "SrZnSn", "space_group": "P6_3/mmc", "share_of_atoms": 0.667, "formation_energy_eV_per_atom": -0.62, "structure_is_from": "the Materials Project"}, {"formula": "SrSn2", "space_group": "P6_3mc", "share_of_atoms": 0.333, "formation_energy_eV_per_atom": -0.604, "structure_is_by_analogy": true}], "energy_above_that_mixture_meV_per_atom": 17}, "notes_on_the_results": {"notes": ["Another structure of this formula, one from Alexandria in space group C2/m too but with its atoms arranged differently, lies 22 meV per atom above the crystal.", "No moments survive from a start with parallel spins.", "It has no gap, as the valence and conduction bands overlap, by at least 0.55 eV.", "With spin–orbit coupling it has no gap, as the valence and conduction bands overlap by at least 0.54 eV. Without it there is none, as they overlap by at least 0.55 eV. The two overlaps come from different k-points, so a change in them needn't all be the coupling's."]}, "run_times": {"relaxation_and_ground_state": ["The learned potential PET-MAD, first guess at the structure, which DFT may not use (9 atoms): 9 s on 4 vCPUs (AMD EPYC).", "r²SCAN single point, 2 runs (9 atoms): 19 s (120 k-points, light settings) and 31 s (45 k-points, spin-polarised) on 4 vCPUs (Intel Xeon).", "r²SCAN single point, 2 runs (9 atoms): 7 s (120 k-points, spin-polarised, light settings) and 20 s (384 k-points) on 16 vCPUs (Intel Xeon).", "r²SCAN relaxation (9 atoms, 162 k-points, 5 steps): 15 s on 16 vCPUs (Intel Xeon).", "r²SCAN single point with band energies, 2 runs (9 atoms, 200 k-points): 18 s (bands at 37 k-points) and 31 s (bands at 234 k-points) on 16 vCPUs (Intel Xeon).", "r²SCAN single point with band energies (9 atoms, 200 k-points, bands at 15 k-points): 39 s on 4 vCPUs (Intel Xeon).", "r²SCAN single point with density of states (9 atoms, 80 k-points, 640-point k-mesh for the density of states): 16 s on 16 vCPUs (Intel Xeon).", "r²SCAN+SOC single point with density of states (9 atoms, 80 k-points, 640-point k-mesh for the density of states): 85 s on 16 vCPUs (Intel Xeon).", "r²SCAN+SOC single point with band energies (9 atoms, 80 k-points, bands at 13 k-points): 18 s on 16 vCPUs (Intel Xeon).", "Together these used 63 vCPU-minutes."]}}